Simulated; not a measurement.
{"formula": "BaMnO3", "space_group": "R-3m", "property": "vacancy", "of": {"defect": "O vacancy", "site": ["O", "18h", 0.1464, 0.8536, 0.6028], "charge": 0}, "method": {"name": "r²SCAN+U (U = 1.7 eV on Mn) supercell, relaxed in a fixed cell", "program": "dft", "known_error": ""}, "notes": ["It is in an antiferromagnetic supercell of 150 atoms that repeats every 9.9 Å.", "With a U, the energy of elemental O has a shift that is fitted to measured formation enthalpies.", "In the compound the chemical potential of O is at most its element's, and wherever it is lower, the vacancy costs less by as much.", "Only the neutral defect was calculated, though in a crystal with a gap a charged one may cost less.", "An element's sites are numbered in the order in which the structure lists them.", "The remaining notes are on the crystal's structure and ground state.", "A crystal with this formula and space group has been made, but this one began from another, predicted structure, and needn't have the same arrangement of atoms.", "In our tests on oxides, the gap in r²SCAN with a U missed measured ones by 0.5 eV on average, and was about as often too wide as too narrow.", "r²SCAN+U can choose the wrong magnetic order, or give one to a crystal that really has none."], "values": {"formation_energy_with_its_atom_put_in_its_element_eV": 2.48, "element_as": "O₂'s fitted energy", "change_of_net_moment_muB": 0.0}, "structure": {"cell": {"a": 5.689, "c": 35.466}, "sites": [["Ba", "3a", 0, 0, 0], ["Ba", "6c", 0, 0, 0.1337], ["Ba", "6c", 0, 0, 0.2654], ["Mn", "3b", 0, 0, 0.5], ["Mn", "6c", 0, 0, 0.3614], ["Mn", "6c", 0, 0, 0.4312], ["O", "9e", 0.5, 0, 0], ["O", "18h", 0.1464, 0.8536, 0.6028], ["O", "18h", 0.1489, 0.8511, 0.466]], "relaxed_in": "r²SCAN+U (U = 1.7 eV on Mn)", "starting_structure": "a calculated one from the Materials Project"}, "ground_state": {"method": "r²SCAN+U", "program": "dft", "energy_above_hull_meV_per_atom": 0, "magnetic_order": "antiferromagnetic"}, "notes_on_the_results": {"notes": ["Of the sites that DFT relaxed, the cheapest is O2.", "Relaxing moves the nearest atoms: 2 Mn by 0.05 Å outwards.", "The crystal's gap in r²SCAN+U is 2.36 eV, and the vacancy leaves 2.0 electrons in it, about 0.4 eV above the valence band.", "Taken as a simple anion's, the vacancy frees two electrons. A U can hold them on single atoms, so relaxations were started with them on chosen atoms, and with none chosen. In the lowest, they go mainly to 2 Mn at 1.9 Å from the empty site. The moment within those atoms' spheres is 3.0 to 3.2 μB, against 2.5 to 2.6 in the crystal. Every start ended in that state. Other placements may be lower.", "A learned potential (PET-OMat) gave DFT its first guesses, and found no other low minimum by pushing the atoms around this vacancy. Also relaxed: O1, 0.29 eV higher (its largest move is O's 0.23 Å and its highest filled level lies about 0.5 eV above the valence band); O3, 0.78 eV higher (its largest move is Ba's 0.28 Å and its highest filled level lies about 0.7 eV above the valence band)."]}, "run_times": {"this_property": ["Choice of a supercell: 2 s on 16 vCPUs (AMD EPYC).", "The learned potential PET-OMat, relaxations of a supercell with a vacancy (149 atoms, 3 defect positions): 2.5 min on 16 vCPUs (AMD EPYC).", "r²SCAN+U relaxation in a fixed cell, 10 runs (4 k-points, spin-polarised): from 2.1 min to 16 min (both of those: 149 atoms, 6 steps) on 16 vCPUs (Intel Xeon), summing to 52 min.", "r²SCAN+U single point (50 atoms, 12 k-points, spin-polarised): 46 s on 4 vCPUs (Intel Xeon).", "r²SCAN+U single point, 2 runs (spin-polarised): 60 s (50 atoms, 27 k-points) and 1.8 min (149 atoms, 9 k-points) on 16 vCPUs.", "Together these used 15 vCPU-hours.", "Its runs, timed or not, include those on the perfect crystal, but not any shared ones behind its element's energy."]}}